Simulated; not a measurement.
{"formula": "Be(H2PO2)2", "space_group": "P4_12_12", "property": "point defect", "of": {"defect": "Li on Be's site"}, "method": {"name": "r²SCAN+rVV10 supercell at one k-point, searched from several starting structures in PBEsol, corrected for its size, and set against HSE06's band edges", "program": "VASP 6.6.1, with our DFT code for the band edges and the permittivity, and pydefect 0.10.1 for the correction", "known_error": "Twenty-four acceptors' levels were 0.26 eV from measured ones on average, and mostly too deep; formation energies were 0.5 eV off for Schottky and Frenkel pairs, nearly all in halides, and a like calculation of neutral oxygen vacancies was 0.8 eV off."}, "notes": ["Charges from +1 to −1 were calculated, in a supercell of 176 atoms whose images lie 10.0 Å apart. There, at one mean-value k-point, away from Γ, VASP relaxed eleven defect structures with PBEsol, and then, with r²SCAN+rVV10, the best at each charge that the defect held. A relaxation stops, often at its first step in the second functional, once it is predicted to gain under 4 meV more in the first or 8 meV in the second, and that gain is counted. One that runs out of steps may have up to 50 meV left. The size correction (after Kumagai and Oba) uses a static permittivity of 3.9 to 4.2 by axis.", "Only the nearest neighbours are listed, so longer bonds may be left out.", "The remaining notes are on the crystal's structure and ground state.", "The gap in r²SCAN+rVV10 is typically 20 to 30% too narrow, by our tests."], "caution": "Some of these results are doubtful; see the notes after them.", "values": {"stable_charges": null, "transition_levels": null, "formation_energy_with_fermi_level_at_valence_band_top_eV": null, "formation_energy_with_fermi_level_in_mid_gap_eV": null}, "structure": {"cell": {"a": 4.998, "c": 19.024}, "sites": [["Be", "4a", 0.01, 0.01, 0], ["H", "8b", 0.0075, 0.1623, 0.1851], ["H", "8b", 0.018, 0.4378, 0.3543], ["P", "8b", 0.0036, 0.4411, 0.1752], ["O", "8b", 0.0565, 0.2197, 0.9362], ["O", "8b", 0.0617, 0.7113, 0.9715]], "relaxed_in": "r²SCAN+rVV10", "starting_structure": "a measured one from the Crystallography Open Database"}, "ground_state": {"method": "r²SCAN+rVV10", "program": "our DFT code", "energy_above_hull_meV_per_atom": 32, "magnetic_order": "none"}, "notes_on_the_results": {"notes": ["The band edges are HSE06's, by our DFT code, 7.5 eV apart. Aligned by the mean electrostatic potential, HSE06's valence-band top lies 0.71 eV below r²SCAN+rVV10's, and its conduction-band bottom 0.39 eV above r²SCAN+rVV10's, whose gap is 6.42 eV with the supercell's settings. Unless it is said below, a deep level stays put while those edges move, so its depth changes by that edge's shift.", "The defect's levels aren't settled, since at a charge of +1 and −1 a run didn't finish or didn't settle.", "The study goes on without counting those runs of the defect, so none of the numbers below is settled. As the Fermi level rises through the gap, the defect's charge goes from 0 to −1. (0/−1) lies 2.30 eV above the valence-band top and 5.22 eV below the conduction-band bottom: its hole traps itself on and around one O (one with 1 Li and 1 P neighbours). That comes from the closed shell's own orbital, counted from the band edge, which avoids the self-interaction that spreads such a carrier. This level moves with that edge, so HSE06's shift is no part of its depth. In our tests a carrier that spreads this far over its neighbours came out 0.2 to 0.3 eV too deep in a cell of the usual size.", "At a charge of −1, it has 4 O at 1.89 to 1.93 Å, where Be had 4 O at 1.61 Å, and 2 H atoms have moved 0.7 to 0.8 Å off their sites. At a charge of 0 the defect has the trapped hole. 30% of its orbital is on one O, with 28% on one P, 20% in all on two more O and 10% on one H nearby. The first O's bond to P, of 1.49 Å, hardly changes, and its bond to Li, of 1.89 Å, lengthens by 0.04 Å. The angle between those two bonds closes from 139° to 130°. A bond forms between one H and one O, which close from 2.68 to 1.03 Å.", "Formation energy, not settled: 1.43 eV with the Fermi level in mid-gap (2.89 eV at the valence-band top and −2.33 eV at the conduction-band bottom), with chemical potentials, counted from the elements at 0 K, of −2.83 eV for Li and −3.28 eV for Be, in equilibrium with solid PH₃ from our own calculations, solid BeP₂O₆ from the Materials Project, solid Be₃(PO₄)₂·2H₂O from the Materials Project, solid P₁₅H (structure by analogy) and solid LiBePO₄ (structure by analogy). By these energies the crystal can't form from H₂ and O₂ at 1000 K and 1 bar (−0.71 eV for H and −1.10 eV for O), so, of the growths that its competing phases allow, the one that needs the least of those gases is taken, whether or not it is the best. Where the energy is below zero, the defect would form until it had moved the Fermi level. These energies put the crystal 32 meV per atom above its competing phases of other formulas, so it is taken as level with them, which narrows the chemical potentials' range or fixes them.", "At a charge of 0 the defect can capture an electron from the conduction-band bottom, which frees 5.22 eV. Its luminescence isn't settled, since its levels aren't, so these numbers are only for information. The atoms then rearrange, by 5.2 amu^½ Å in mass-weighted distance, and give 3.36 eV to phonons, so the emission peaks at 1.86 eV. Of that relaxation, 0.21 eV is the correction for the cell's size, mostly for the ions' polarisation beyond it. The motion and its forces are only those within the cell. An atom moves by 1.5 Å or more, so that distance is too long if a like site lies nearer. By the forces that set off that motion, the phonons' mean energy is 109 meV, and so the Huang–Rhys factor is 31. That makes the band 1.43 eV wide at half its height in the cold, and 1.45 eV at 300 K. The two states' parabolas cross 0.26 eV up, which is the classical barrier to capture without light. Any error in HSE06's gap passes into these energies.", "At a charge of +1 and −1 at least one starting structure didn't settle, or rearranged the whole cell, and is left out.", "The remaining notes are on the crystal's structure and ground state.", "Its volume ends 6% smaller than in the measured structure from which it began. The calculation leaves out thermal and zero-point expansion."]}, "run_times": {"this_property": ["Our DFT code, r²SCAN single point (44 atoms, 32 k-points): 18 s on 4 vCPUs (AMD EPYC).", "Our DFT code, r²SCAN single point (44 atoms, 98 k-points): 16 s on 16 vCPUs (AMD EPYC).", "Our DFT code, r²SCAN single point with band energies (44 atoms, 32 k-points, bands at 26 k-points): 21 s on 16 vCPUs (AMD EPYC).", "Our DFT code, r²SCAN single point with band energies (44 atoms, 32 k-points, bands at 3 k-points): 21 s on 4 vCPUs (AMD EPYC).", "Our DFT code, HSE06 single point (44 atoms, 16 k-points): 65 s on 16 vCPUs (Intel Xeon).", "Our DFT code, r²SCAN single point with band energies (44 atoms, 36 k-points, bands at 4 k-points): 23 s on 4 vCPUs (Intel Xeon).", "Our DFT code, r²SCAN DFPT Γ-point phonons, permittivity and Born charges with their ground state (44 atoms, 32 k-points, further k-points of its own for the field's response): 2.6 min on 16 vCPUs (Intel Xeon).", "pydefect, finite-size charge corrections, 15 runs: 2 to 5 s each on 4 vCPUs (AMD EPYC), summing to 45 s.", "Its runs, timed or not, include those on the perfect crystal, and any on an element, but not those behind its hull of competing phases."]}}